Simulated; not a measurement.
{"formula": "Zn2SnSiP4", "space_group": "I-4", "property": "Seebeck coefficient against doping and temperature", "of": {"carriers": "holes"}, "method": {"name": "Boltzmann equation at a constant relaxation time, on r²SCAN's bands with spin–orbit coupling", "program": "The DFT code and BoltzTraP2 26.3.1"}, "notes": ["BoltzTraP2 interpolated the bands from 401 k-points that symmetry leaves distinct, and misses further points near the edges by about 1 meV.", "Each mass is that of one parabolic band with as many holes and the same conductivity or Seebeck coefficient.", "The values without an axis are for grains of all orientations side by side.", "While one sign of carrier conducts, the coefficient depends on how the relaxation time changes with energy, and not on its length. The second set of values has scattering in proportion to the density of states, which in doped crystals missed measurements by more, nearly always falling short, and sometimes had the wrong sign.", "The highest power factor is sought among the dopings of 10¹⁷ to 10²¹ per cm³ that give the coefficient the carriers' own sign, and leave the Fermi level within 0.5 eV of the gap.", "Doping only moves the Fermi level in the static crystal's bands, which is crude at 10²¹ per cm³. Phonon drag and polarons are left out, and whether the crystal can be so doped or so heated isn't calculated.", "The remaining notes are on the crystal's structure and ground state.", "The gap in r²SCAN is typically 20 to 30% too narrow, by our tests."], "caution": "Some of these results are doubtful; see the notes after them.", "structure": {"cell": {"a": 5.512, "c": 10.9}, "sites": [["Zn", "2a", 0, 0, 0], ["Zn", "2c", 0, 0.5, 0.25], ["Sn", "2b", 0, 0, 0.5], ["Si", "2d", 0, 0.5, 0.75], ["P", "8g", 0.2284, 0.2482, 0.8667]], "relaxed_in": "r²SCAN", "starting_structure": "a calculated one from the Open Quantum Materials Database"}, "values": {"net_doping_per_cm3": [1e+18, 1e+19, 1e+20, 1e+21], "seebeck_coefficient_microvolt_per_K": {"300 K": [528, 336, 172, 52], "600 K": [649, 451, 261, 98], "900 K": [706, 508, 313, 135]}, "seebeck_coefficient_with_scattering_by_density_of_states_microvolt_per_K": {"300 K": [391, 210, 96, 30], "600 K": [548, 353, 183, 59], "900 K": [624, 428, 240, 83]}, "seebeck_coefficient_by_axis_microvolt_per_K": {"a": {"300 K": [524, 332, 169, 52], "600 K": [646, 449, 259, 98], "900 K": [705, 507, 312, 135]}, "c": {"300 K": [536, 345, 179, 52], "600 K": [654, 456, 264, 98], "900 K": [708, 510, 314, 135]}}, "conductivity_over_relaxation_time_1e18_per_ohm_m_s": {"300 K": [0.054, 0.53, 5.2, 51], "600 K": [0.052, 0.52, 5.2, 50], "900 K": [0.05, 0.5, 5.0, 47]}, "conductivity_over_relaxation_time_by_axis_1e18_per_ohm_m_s": {"a": {"300 K": [0.054, 0.54, 5.2, 50], "600 K": [0.051, 0.51, 5.0, 48], "900 K": [0.049, 0.49, 4.8, 45]}, "c": {"300 K": [0.052, 0.52, 5.3, 55], "600 K": [0.054, 0.54, 5.4, 53], "900 K": [0.053, 0.53, 5.3, 50]}}, "undoped_seebeck_coefficient_microvolt_per_K": {"900 K": 106}, "undoped_seebeck_coefficient_with_scattering_by_density_of_states_microvolt_per_K": {"900 K": -429}, "undoped_seebeck_coefficient_by_axis_microvolt_per_K": {"a": {"900 K": 108}, "c": {"900 K": 102}}, "undoped_conductivity_over_relaxation_time_1e18_per_ohm_m_s": {"900 K": 0.00094}, "undoped_conductivity_over_relaxation_time_by_axis_1e18_per_ohm_m_s": {"a": {"900 K": 0.00091}, "c": {"900 K": 0.001}}, "undoped_carriers_of_each_sign_per_cm3": {"900 K": 1e+16}, "fermi_level_below_the_valence_band_top_eV": {"300 K": [-0.07, -0.01, 0.07, 0.24], "600 K": [-0.23, -0.11, 0.02, 0.23], "900 K": [-0.41, -0.23, -0.04, 0.2]}, "conductivity_mass_in_electron_masses": {"300 K": [0.52, 0.53, 0.54, 0.55], "600 K": [0.54, 0.54, 0.54, 0.57], "900 K": [0.56, 0.56, 0.57, 0.6]}, "seebeck_mass_in_electron_masses": {"300 K": [1.3, 1.4, 1.6, 1.7], "600 K": [1.7, 1.7, 1.7, 1.8], "900 K": [1.7, 1.7, 1.7, 1.8]}, "highest_power_factor_over_relaxation_time_1e10_W_per_m_K2_s": {"300 K": 19, "600 K": 51, "900 K": 86}, "doping_at_that_power_factor_per_cm3": {"300 K": 3e+20, "600 K": 5e+20, "900 K": 8e+20}, "seebeck_coefficient_at_that_power_factor_microvolt_per_K": {"300 K": 103, "600 K": 139, "900 K": 148}, "gap_of_these_bands_eV": 1.45}, "ground_state": {"method": "r²SCAN", "program": "dft", "energy_above_hull_meV_per_atom": 9, "magnetic_order": "none"}, "notes_on_the_results": {"notes": ["The bands have a gap of 1.45 eV, against a gap of 1.47 eV without spin–orbit coupling.", "Within 0.3 eV of their top, the valence bands have maxima at Γ (one valley), at Γ (one valley, 0.03 eV lower) and at Γ (one valley, 0.12 eV lower).", "The undoped values hang on the gap, and the coefficient above all on the assumption that electrons and holes have the same relaxation time. At 900 K the two sets disagree even in its sign, so the bands alone don't settle it. At 900 K they hold only for a perfect crystal, since a real one's defects can outnumber so few carriers. At 300 and 600 K the gap is too wide for the sums to give them."], "on_the_method": {"known_error": "In our only tests with gaps over 1 eV in r²SCAN, on three oxides and TiCoSb, whose gaps reach 2.2 eV, it fell short of all 14 measured coefficients, typically by a third."}}, "run_times": {"this_property": ["r²SCAN+SOC single point with band energies, 4 runs (8 atoms, 4×4×4 k-mesh): from 13 s (bands at 34 k-points) to 35 s (bands at 204 k-points) on 16 vCPUs (AMD EPYC), summing to 92 s.", "BoltzTraP2, band interpolation and Boltzmann transport (8 atoms, 16 bands, 401 irreducible k-points): 17 s on 4 vCPUs (Intel Xeon).", "BoltzTraP2, band interpolation and search for valleys (8 atoms, 16 bands, 401 irreducible k-points): 17 s on 4 vCPUs (Intel Xeon).", "Together these used 27 vCPU-minutes."]}}